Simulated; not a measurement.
{"formula": "EuRuCdH6", "space_group": "F-43m", "property": "band gap", "method": {"name": "HSE06, without phonons or spin–orbit coupling", "program": "our DFT code", "known_error": "In our tests on three rock-salt chalcogenides of divalent europium, HSE06's gap was 1 to 1.5 eV narrower than the measured one, and we have no test on its other compounds."}, "notes": ["The least direct gap is taken within one spin.", "With divalent europium this gap depends on the code: VASP's is usually about 0.3 eV narrower than our DFT code's.", "HSE06 with spin–orbit coupling isn't set up here for magnets.", "The remaining notes are on the crystal's structure and ground state.", "r²SCAN can make the volume of a compound of divalent Eu 5% too small.", "r²SCAN puts europium's filled 4f states too high, so the real gap may be much wider than r²SCAN's.", "r²SCAN can choose the wrong magnetic order, or give one to a crystal that really has none."], "caution": "The crystal's structure or ground state is in some doubt; see the notes after the results.", "structure": {"cell": {"a": 7.126}, "sites": [["Eu", "4a", 0, 0, 0], ["Ru", "4c", 0.25, 0.25, 0.25], ["Cd", "4b", 0.5, 0.5, 0.5], ["H", "24g", 0.0114, 0.25, 0.25]], "relaxed_in": "r²SCAN", "starting_structure": "a calculated one, made by putting other elements into a structure from the Materials Project or the Crystallography Open Database and relaxing it with the learned potential PET-OMat"}, "values": {"band_gap_eV": 1.74, "gap_type": "indirect, but nearly direct", "valence_top_at": "L", "conduction_bottom_at": "X", "least_direct_gap_eV": 1.77, "least_direct_gap_at": "X", "band_gap_with_spin_orbit_eV": null}, "ground_state": {"method": "r²SCAN", "program": "our DFT code", "energy_above_hull_meV_per_atom": 0, "band_gap_eV": 0.28, "magnetic_order": "ferromagnetic", "kind_of_order_is_decided_in_this_method": false}, "notes_on_the_results": {"notes": ["Both edges belong to the majority spin.", "The remaining notes are on the crystal's structure and ground state.", "The magnetic order is undecided, since the lowest states are too close to rank with confidence.", "The gap depends on the order: in r²SCAN and on the same k-points, another state, with opposed spins and no net moment, has a gap that is 0.09 eV wider."]}, "run_times": {"this_property": ["Our DFT code, HSE06 single point with band energies (9 atoms, 4×4×4 k-mesh, bands at 1 k-point, spin-polarised): 14 s on 16 vCPUs (Intel Xeon)."]}}